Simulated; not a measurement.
{"material": "amorphous SiO₂/largely crystalline HfO₂ with an oxide layer of Li, at 10.9×10¹⁴ cations/cm²", "family": "thinner and thicker dipole layers between amorphous silica and largely crystalline hafnia", "design": {"dopant": "Li", "codopant": null, "share": 50, "cations": 12}, "added_cations_1e14_per_cm2": {"Li": 10.88}, "method": "Learned potentials made this structure. NEP89 quenched the two films, and PET-MAD relaxed them, and then, with every mass set to 25 u, melted the middle of the stack at 5000 K, held it at 3200 K for 4.5 ps, cooled it to 1400 K in 9 ps and then to 100 K, and relaxed it. r²SCAN at 500 eV (PAW, Γ point, dipole correction) then relaxed it for up to 12 steps, towards 0.12 eV/Å. Atoms tagged 0 stayed where the potentials put them, and those tagged 2 moved as one body. The undoped stacks' and crystalline oxides' values were calculated beforehand in the DFT code, with the same PAW files. A threshold shift is the vacuum step of a blank, which is the same stack with a layer of HfO₂, less this stack's. The blank's layer has as many cations as this one. What HSE06 adds to the blank is taken from a blank with eight. No cell was tested for whether bonds still join the silica to the hafnia.", "check_against_measurements": "At this dose the method failed its check. With La, Al and Y, mean shifts from the blank were 0.37 V off, where predicting no shift gives 0.29, though the three came out in the measured order. From the stack with no layer, which wasn't the check's zero, they were 0.20 V off. The measured values were interpolated or scaled from other doses, and the other elements and quantities are unchecked at this one. No measured shift was compared for Li.", "limits": "There is no silicon channel, gate metal or fixed charge, and the layer was put at the interface by hand. The potentials have no explicit long-range electrostatics. PET-MAD's energies favour large dipoles more than r²SCAN's do, so it probably exaggerates differences between layers. The slab's free faces can set its gap. The melt's height is fixed by an assumed volume for each oxide, which the added thickness mostly repeats.", "note": "This is one small glass. Its step scatters from glass to glass by 0.6 to 1.2 V, depending on the layer, so only the mean of many is a prediction. A state's shares are as the DFT code divides it among the atoms, and another division would give other shares.", "zero_of_the_shifts": "The blank only adds HfO₂ to HfO₂, which should shift nothing, yet its vacuum step lies 0.41 ± 0.05 V from that of the stack with no layer, for an unknown cause. So the zero of these shifts is unsure by about that much, and those from the blank were mostly more negative than the measured ones.", "threshold_shift_of_all_cells_V": {"mean": -1.073, "standard_error": 0.085, "cells": 125, "mean_from_the_stack_with_no_layer": -0.671}, "r2SCAN": {"vacuum_step_hafnia_less_silica_eV": -0.53, "slab_gap_eV": 4.223, "highest_filled_state_shares": {"O": 0.94, "Si": 0.02, "Hf": 0.01, "Li": 0.03}, "lowest_empty_state_shares": {"O": 0.37, "Si": 0.0, "Hf": 0.61, "Li": 0.01}, "threshold_shift_V": -0.868, "largest_force_left_eV_per_angstrom": 0.364, "dopants": {"Li": {"effective_coordination_number": 3.28, "oxygen_bond_angstrom": 1.982, "share_of_its_oxygens_on_Si": 0.44, "share_of_its_oxygens_on_Hf": 0.71}}, "Si_O_Si_bridges": 43, "oxygens_on_one_Si": 10, "O_O_bonds": 0}, "structure_from_the_learned_potentials": {"cell_angstrom": [10.5, 10.5, 28.0], "elements": "O Si O O O Si Si Si Si O O Si O O Si O O Si O O O Si O O O O O Si Si Si O O O O O Si O Si O Si O O O Si Si O O O Si Si O O Si O Si O O O O O O Si O O Si O O O O O O Si Hf O O Hf O Hf O Hf O O Hf O Hf O O O O O Hf Hf Hf O O Hf O O O Hf O Hf O Hf O O O O Hf Hf Hf Hf O Hf O O O Hf O O O O O Hf O Hf O O O O Hf O O O O Hf O O O O O Hf O O Li Li Li Li Li Li O Li O Li Li O Li O Li O O Li", "tags": "000101101000011110101101111000110100010111000001100111101000011001010111222211211122221111112221221122221111221112222112212122111112211121222211111111111111111111", "positions_angstrom": [[9.705, 2.914, 5.429], [5.353, 4.503, 6.84], [2.316, 9.972, 5.953], [6.213, 3.705, 10.769], [0.91, 6.389, 7.769], [9.713, 5.699, 13.261], [5.096, 10.37, 11.99], [0.956, 6.766, 6.17], [1.423, 8.51, 11.121], [6.154, 0.969, 8.035], [7.594, 1.298, 5.867], [10.492, 2.656, 8.579], [0.578, 3.699, 7.484], [7.851, 8.502, 10.433], [5.07, 2.599, 11.135], [2.082, 7.386, 10.191], [1.763, 9.946, 10.413], [9.18, 1.547, 6.205], [4.978, 10.106, 10.352], [6.654, 5.392, 6.46], [1.448, 3.387, 11.905], [2.27, 10.164, 13.215], [1.204, 1.643, 8.957], [0.778, 0.288, 12.984], [9.632, 9.66, 14.809], [5.83, 1.406, 11.996], [10.226, 5.324, 11.719], [7.882, 5.614, 7.466], [3.874, 9.891, 6.49], [2.011, 6.292, 8.955], [8.124, 6.184, 13.149], [5.762, 8.462, 8.695], [5.508, 2.968, 6.322], [2.596, 4.913, 13.813], [10.183, 0.298, 5.856], [0.75, 9.684, 6.419], [4.953, 0.424, 5.787], [6.938, 7.677, 9.3], [9.308, 1.839, 7.804], [2.674, 3.522, 12.962], [9.729, 0.019, 9.944], [4.025, 3.359, 12.088], [0.666, 5.363, 5.347], [6.073, 1.426, 6.469], [3.725, 6.947, 6.652], [9.153, 5.271, 6.621], [5.13, 4.514, 8.461], [1.719, 4.948, 9.805], [0.62, 4.301, 10.87], [10.303, 4.247, 6.162], [4.221, 5.457, 6.195], [10.106, 3.406, 9.952], [0.753, 0.128, 9.351], [8.783, 10.079, 12.333], [6.332, 4.775, 9.569], [3.804, 10.355, 8.054], [10.334, 8.29, 11.162], [2.442, 7.147, 5.716], [4.506, 8.368, 6.415], [0.769, 9.697, 8.052], [0.193, 8.203, 5.953], [9.733, 0.149, 13.569], [5.789, 9.186, 12.756], [7.91, 7.113, 8.116], [4.909, 0.551, 9.004], [2.128, 8.597, 12.593], [7.689, 4.542, 8.687], [4.471, 1.963, 9.758], [3.37, 6.848, 8.249], [3.558, 0.268, 12.455], [6.4, 6.307, 10.141], [9.132, 9.364, 10.931], [0.895, 6.568, 22.215], [0.886, 2.566, 20.646], [0.894, 5.091, 20.831], [4.393, 1.314, 22.227], [9.072, 1.579, 13.955], [2.619, 9.131, 16.536], [2.644, 5.418, 22.647], [3.302, 1.815, 15.838], [6.54, 6.758, 18.522], [7.401, 1.868, 16.767], [6.142, 3.977, 21.121], [6.145, 0.166, 22.653], [0.891, 1.311, 22.226], [7.891, 10.345, 20.832], [9.48, 3.994, 18.97], [7.249, 7.358, 15.677], [2.665, 8.408, 18.654], [9.721, 4.386, 14.268], [3.481, 5.406, 15.667], [7.926, 5.225, 18.382], [7.893, 6.567, 22.217], [4.389, 7.815, 20.639], [0.893, 10.346, 20.825], [0.901, 3.873, 18.001], [2.641, 2.608, 22.601], [7.888, 2.568, 20.641], [9.664, 9.122, 19.032], [8.689, 2.929, 15.451], [6.145, 7.857, 22.594], [7.892, 1.316, 22.225], [4.394, 10.342, 20.838], [2.643, 3.976, 21.125], [1.086, 5.793, 17.858], [7.907, 4.682, 16.512], [2.675, 3.588, 19.027], [7.098, 3.523, 14.301], [6.142, 9.229, 21.122], [9.642, 9.232, 21.111], [6.046, 0.374, 17.116], [4.528, 3.701, 18.199], [9.175, 6.788, 18.208], [4.393, 6.562, 22.222], [2.636, 7.86, 22.592], [9.635, 2.612, 22.603], [7.888, 7.817, 20.632], [0.603, 7.59, 18.502], [0.16, 6.809, 13.869], [9.644, 5.422, 22.645], [4.392, 5.091, 20.832], [4.688, 8.87, 16.879], [9.643, 7.863, 22.582], [4.664, 7.606, 18.48], [4.389, 2.564, 20.642], [2.641, 9.228, 21.117], [4.628, 3.526, 16.188], [2.582, 10.173, 14.796], [2.245, 3.746, 16.416], [6.066, 9.279, 18.997], [7.869, 8.377, 18.394], [9.644, 0.168, 22.643], [6.143, 5.416, 22.645], [10.332, 2.842, 16.616], [5.15, 5.916, 14.722], [7.096, 5.608, 14.805], [2.638, 0.166, 22.646], [4.17, 5.778, 17.676], [7.892, 5.095, 20.83], [0.895, 7.817, 20.628], [6.14, 2.608, 22.596], [9.641, 3.979, 21.126], [6.332, 4.009, 18.99], [2.538, 0.601, 17.228], [7.479, 2.269, 12.89], [6.955, 7.756, 12.234], [4.119, 8.461, 9.367], [1.96, 6.912, 13.744], [8.049, 2.365, 18.726], [5.985, 2.594, 15.376], [0.681, 8.647, 16.827], [0.91, 3.71, 14.994], [5.066, 0.902, 15.482], [7.938, 8.955, 15.21], [3.372, 1.109, 18.992], [2.803, 7.285, 15.565], [5.383, 7.85, 15.222], [4.857, 1.681, 18.089], [9.767, 10.074, 16.653], [2.506, 2.359, 14.08], [7.769, 9.738, 16.97], [10.412, 8.01, 15.15]]}, "structure_after_r2SCAN": {"cell_angstrom": [10.5, 10.5, 28.0], "elements": "O Si O O O Si Si Si Si O O Si O O Si O O Si O O O Si O O O O O Si Si Si O O O O O Si O Si O Si O O O Si Si O O O Si Si O O Si O Si O O O O O O Si O O Si O O O O O O Si Hf O O Hf O Hf O Hf O O Hf O Hf O O O O O Hf Hf Hf O O Hf O O O Hf O Hf O Hf O O O O Hf Hf Hf Hf O Hf O O O Hf O O O O O Hf O Hf O O O O Hf O O O O Hf O O O O O Hf O O Li Li Li Li Li Li O Li O Li Li O Li O Li O O Li", "tags": "000101101000011110101101111000110100010111000001100111101000011001010111222211211122221111112221221122221111221112222112212122111112211121222211111111111111111111", "positions_angstrom": [[9.705, 2.914, 5.429], [5.353, 4.503, 6.84], [2.316, 9.972, 5.953], [6.263, 3.643, 10.732], [0.91, 6.389, 7.769], [9.716, 5.834, 13.139], [5.014, 10.423, 11.986], [0.956, 6.766, 6.17], [1.4, 8.516, 11.078], [6.154, 0.969, 8.035], [7.594, 1.298, 5.867], [10.492, 2.656, 8.579], [0.578, 3.699, 7.484], [7.799, 8.513, 10.401], [5.046, 2.611, 11.083], [2.099, 7.371, 10.206], [1.767, 9.938, 10.364], [9.18, 1.547, 6.205], [5.026, 10.11, 10.349], [6.654, 5.392, 6.46], [1.359, 3.456, 11.875], [2.193, 10.275, 13.097], [1.204, 1.643, 8.957], [0.705, 0.389, 12.835], [9.621, 9.854, 14.751], [5.778, 1.437, 11.998], [10.142, 5.419, 11.578], [7.882, 5.614, 7.466], [3.874, 9.891, 6.49], [2.011, 6.292, 8.955], [8.14, 6.416, 13.115], [5.704, 8.385, 8.7], [5.508, 2.968, 6.322], [2.657, 5.016, 13.637], [10.183, 0.298, 5.856], [0.75, 9.684, 6.419], [4.953, 0.424, 5.787], [6.911, 7.641, 9.292], [9.308, 1.839, 7.804], [2.655, 3.595, 12.842], [9.714, 0.043, 9.935], [3.976, 3.47, 11.91], [0.666, 5.363, 5.347], [6.073, 1.426, 6.469], [3.725, 6.947, 6.652], [9.153, 5.271, 6.621], [5.13, 4.514, 8.461], [1.702, 4.944, 9.777], [0.556, 4.353, 10.818], [10.303, 4.247, 6.162], [4.221, 5.457, 6.195], [10.066, 3.418, 9.923], [0.736, 0.135, 9.34], [8.725, 10.01, 12.294], [6.339, 4.755, 9.568], [3.804, 10.355, 8.054], [10.313, 8.286, 11.044], [2.442, 7.147, 5.716], [4.506, 8.368, 6.415], [0.769, 9.697, 8.052], [0.193, 8.203, 5.953], [9.667, 0.261, 13.448], [5.574, 9.194, 12.823], [7.91, 7.113, 8.116], [4.909, 0.551, 9.004], [2.09, 8.681, 12.541], [7.689, 4.542, 8.687], [4.449, 1.96, 9.721], [3.37, 6.848, 8.249], [3.464, 0.378, 12.292], [6.417, 6.276, 10.154], [9.1, 9.356, 10.878], [0.868, 6.41, 21.938], [0.86, 2.408, 20.37], [0.868, 4.933, 20.554], [4.366, 1.156, 21.95], [8.972, 1.71, 13.668], [2.55, 9.207, 16.388], [2.618, 5.26, 22.37], [3.308, 1.855, 15.702], [6.463, 6.632, 18.221], [7.347, 1.96, 16.481], [6.116, 3.82, 20.844], [6.118, 0.008, 22.377], [0.865, 1.153, 21.95], [7.864, 10.187, 20.556], [9.47, 3.82, 18.71], [7.788, 7.418, 15.928], [2.639, 8.412, 18.434], [9.735, 4.525, 14.123], [3.558, 5.511, 15.442], [7.89, 5.146, 18.277], [7.867, 6.409, 21.941], [4.363, 7.657, 20.363], [0.866, 10.188, 20.549], [0.895, 3.842, 17.751], [2.615, 2.45, 22.324], [7.862, 2.41, 20.364], [9.614, 9.034, 18.699], [8.669, 2.996, 15.274], [6.119, 7.699, 22.318], [7.866, 1.158, 21.948], [4.367, 10.184, 20.561], [2.616, 3.818, 20.848], [1.068, 5.74, 17.547], [7.971, 4.676, 16.379], [2.65, 3.476, 18.771], [7.123, 3.759, 14.098], [6.116, 9.071, 20.846], [9.616, 9.074, 20.834], [5.988, 0.447, 16.836], [4.479, 3.811, 17.896], [9.198, 6.63, 18.201], [4.367, 6.404, 21.945], [2.61, 7.702, 22.315], [9.609, 2.454, 22.326], [7.862, 7.659, 20.356], [0.56, 7.516, 18.262], [0.185, 6.954, 13.682], [9.618, 5.264, 22.368], [4.366, 4.933, 20.555], [4.651, 9.001, 16.635], [9.617, 7.705, 22.305], [4.653, 7.657, 18.217], [4.363, 2.406, 20.365], [2.615, 9.07, 20.84], [4.725, 3.712, 15.886], [2.578, 10.284, 14.65], [2.352, 3.767, 16.235], [6.084, 9.138, 18.728], [7.836, 8.227, 17.902], [9.618, 0.01, 22.366], [6.117, 5.258, 22.369], [10.379, 2.854, 16.295], [5.295, 6.225, 14.687], [7.2, 5.756, 14.781], [2.612, 0.008, 22.369], [4.058, 5.831, 17.464], [7.866, 4.937, 20.553], [0.869, 7.659, 20.352], [6.113, 2.45, 22.319], [9.615, 3.822, 20.849], [6.26, 3.907, 18.734], [2.385, 0.663, 17.026], [7.507, 2.503, 12.67], [6.902, 7.83, 12.214], [4.067, 8.493, 9.396], [1.969, 7.018, 13.642], [8.246, 2.225, 18.474], [5.974, 2.697, 15.064], [0.662, 8.58, 16.583], [0.912, 3.704, 14.832], [5.072, 0.969, 15.18], [7.934, 9.106, 15.106], [3.149, 1.389, 18.763], [2.921, 7.43, 15.273], [4.725, 8.178, 14.603], [4.629, 1.766, 17.643], [9.78, 10.1, 16.664], [2.496, 2.434, 13.938], [7.729, 9.904, 16.797], [10.236, 8.077, 15.0]]}, "run_times": ["melt and quench of 2 cells with the learned potential PET-MAD, 64 runs (162 atoms): 2,382 to 5,534 s each on 4 vCPUs (AMD EPYC, Intel Xeon).", "r²SCAN relaxation, 125 runs (162 atoms): 84 to 815 s each on 16 vCPUs (AMD EPYC, Intel Xeon).", "HSE06 single point, 4 runs (162 atoms): 413 to 590 s each on 16 vCPUs (AMD EPYC)."]}